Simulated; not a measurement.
{"material": "monolayer BiOBr on Pb(110)", "family": "contacts to monolayer semiconductors", "design": {"channel": "BiOBr", "contact": "Pb", "face": "(110)"}, "system": "monolayer BiOBr on Pb(110)", "channel": "BiOBr", "contact": "Pb", "contact_structure": "fcc", "contact_face": "(110)", "method": "One unstrained sheet on a slab of the contact, relaxed in r²SCAN+rVV10 by our DFT code, with 0.1 eV of Gaussian smearing, from a structure that the learned potential PET-MAD had chosen and relaxed. The Fermi level and the electrostatic potential are from r²SCAN+rVV10 single points in our DFT code. The work of separation is from r²SCAN+rVV10 single points on the whole and its two parts, in our DFT code. The free sheet's HSE06 band edges, from our DFT code, with spin–orbit shifts from HSE06 runs with and without the coupling in our DFT code, are placed by the electrostatic potential at the sheet's innermost atoms. The values are the cells' weighted mean. The check against measurements used spin–orbit shifts from r²SCAN+rVV10 in VASP, and wasn't repeated with the shifts that are used here.", "check_against_measurements": {"summary": "Against published spectra of 18 monolayers on clean conductors (such as those of Bruix et al.), hole barriers were 0.20 eV off (root mean square, and 0.64 at worst), and the change from one channel to another 0.13 eV off, while three monolayer transistors' electron barriers (Xing et al. and Liu et al.) were 0.16 to 0.63 eV under the calculated ones. The change from one contact to another is much less sure: in those spectra it was 0.23 eV off, no better than predicting no change (0.20), and in devices, mostly of thicker flakes that were calculated as one sheet, it was 0.34 eV off against 0.42, a gain that rests on one laboratory's series, with only 5 of 14 large calculated changes measured at half their size or more. One more measured contact gave no result, as its relaxation didn't settle. A later comparison, with one spectrum each of MoSSe, WSSe, PtTe₂, phosphorene, arsenene and PbI₂ (such as that of Sakano et al.), was worse: their hole barriers were 0.38 eV off (0.73 for phosphorene), and a change of channel 0.41 eV, against 0.73 for predicting none. Beyond those, only the dichalcogenides of Mo and W, PtSe₂, InSe and GaSe were compared. The other properties, the metallic compounds and most of the other contacts weren't.", "properties": {"electron barrier": {"bar": "missed, with an error of 0.23 eV in a change of contact in spectra, against 0.20 for predicting no change, though it met the bar in devices and, over all the spectra, for a change of channel", "least_change_taken_as_resolved": "0.45 eV"}, "hole barrier": {"bar": "missed, with an error of 0.23 eV in a change of contact in spectra, against 0.20 for predicting no change, though it met the bar in devices and, over all the spectra, for a change of channel", "least_change_taken_as_resolved": "0.45 eV"}}, "failed": {"a barrier's change between two contacts, against spectra": "an error in a change of 0.23 eV, against a bar of 0.40 and 0.20 for predicting no change, though it beat that against devices"}}, "limits": "This is an ideal, clean and static contact to an undoped sheet, unlike a metal that is evaporated straight onto one. The free sheet's edges are moved rigidly, which leaves out the contact's screening of the gap and the mixing of their states. Barriers read from transistors can be far lower. Only pure Fe, Co and Ni have spin, and no charge density wave is looked for, though a contact's free top layer can relax into one. The sheet can shift one thin slab's work function by up to about 0.3 eV.", "caution": "Some of these results are doubtful; see the notes after them.", "definitions": "The electron barrier is the sheet's conduction edge less the Fermi level, and the hole barrier the Fermi level less its valence edge. The spacing is between the two facing planes of atoms. The work of separation parts the two without letting either relax.", "free_sheet": {"structure": "matlockite type", "lattice_A": [3.898, 3.898], "ionisation_energy_eV": 7.879, "electron_affinity_eV": 4.886}, "values": {"electron_barrier_eV": -0.535, "hole_barrier_eV": 3.529, "work_function_of_slab_underside_eV": 3.771, "vacuum_level_change_on_adding_sheet_eV": 0.619, "rigid_work_of_separation_J_per_m2": 0.283, "spacing_between_outer_planes_A": 3.173}, "cells": [{"contact_thickness": "5 planes", "contact_strains": [0.0223, -0.0362], "area_A2": 136.78, "weight": 0.5, "values": {"electron_barrier_eV": -0.561, "hole_barrier_eV": 3.555, "work_function_of_slab_underside_eV": 3.757, "vacuum_level_change_on_adding_sheet_eV": 0.607, "rigid_work_of_separation_J_per_m2": 0.284, "spacing_between_outer_planes_A": 3.168}, "largest_force_eV_per_A": 0.033, "structure_from_learned_potential": {"cell_A": [[-11.695, 0.0, 0.0], [-3.898, -11.695, 0.0], [0.0, 0.0, 29.564]], "symbols": ["Bi", "Br", "Bi", "O", "O", "Br", "Bi", "Br", "Bi", "O", "O", "Br", "Bi", "Br", "Bi", "O", "O", "Br", "Bi", "Br", "Bi", "O", "O", "Br", "Bi", "Br", "Bi", "O", "O", "Br", "Bi", "Br", "Bi", "O", "O", "Br", "Bi", "Br", "Bi", "O", "O", "Br", "Bi", "Br", "Bi", "O", "O", "Br", "Bi", "Br", "Bi", "O", "O", "Br", "Pb", "Pb", "Pb", "Pb", "Pb", "Pb", "Pb", "Pb", "Pb", "Pb", "Pb", "Pb", "Pb", "Pb", "Pb", "Pb", "Pb", "Pb", "Pb", "Pb", "Pb", "Pb", "Pb", "Pb", "Pb", "Pb", "Pb", "Pb", "Pb", "Pb", "Pb", "Pb", "Pb", "Pb", "Pb", "Pb", "Pb", "Pb", "Pb", "Pb"], "positions_A": [[-20.4, -12.269, 20.969], [-18.452, -10.322, 22.561], [-18.46, -10.31, 18.478], [-20.402, -10.318, 19.696], [-18.454, -12.269, 19.697], [-20.391, -12.275, 16.806], [-20.404, -8.371, 20.972], [-18.452, -6.422, 22.563], [-18.458, -6.423, 18.476], [-20.401, -6.422, 19.697], [-18.453, -8.368, 19.696], [-20.402, -8.371, 16.743], [-16.509, -12.267, 20.969], [-14.553, -10.319, 22.561], [-14.55, -10.329, 18.479], [-16.503, -10.32, 19.695], [-14.552, -12.27, 19.697], [-16.523, -12.277, 16.799], [-16.498, -8.37, 20.968], [-14.553, -6.424, 22.562], [-14.555, -6.412, 18.483], [-16.504, -6.419, 19.697], [-14.552, -8.369, 19.697], [-16.483, -8.366, 16.8], [-16.51, -4.472, 20.973], [-14.554, -2.522, 22.562], [-14.556, -2.531, 18.482], [-16.505, -2.525, 19.698], [-14.554, -4.471, 19.701], [-16.513, -4.471, 16.757], [-12.602, -12.265, 20.972], [-10.654, -10.32, 22.563], [-10.656, -10.319, 18.47], [-12.603, -10.321, 19.696], [-10.655, -12.266, 19.694], [-12.603, -12.267, 16.743], [-12.607, -8.368, 20.969], [-10.654, -6.422, 22.563], [-10.652, -6.424, 18.477], [-12.602, -6.417, 19.698], [-10.654, -8.371, 19.695], [-12.619, -8.36, 16.817], [-12.599, -4.469, 20.973], [-10.654, -2.524, 22.563], [-10.652, -2.519, 18.478], [-12.603, -2.524, 19.697], [-10.652, -4.47, 19.696], [-12.596, -4.468, 16.761], [-8.706, -4.47, 20.973], [-6.757, -2.524, 22.564], [-6.762, -2.52, 18.476], [-8.705, -2.52, 19.698], [-6.759, -4.473, 19.695], [-8.708, -4.469, 16.791], [-9.735, -2.904, 13.779], [-5.83, -0.014, 13.734], [-11.693, -8.796, 13.724], [-7.791, -5.889, 13.764], [-3.896, -3.01, 13.802], [-0.002, -0.016, 13.748], [-5.828, -8.789, 13.754], [-1.922, -5.804, 13.803], [-0.975, -2.924, 12.163], [-8.772, 0.0, 12.163], [-2.924, -8.772, 12.163], [-10.721, -5.848, 12.163], [-6.822, -2.924, 12.163], [-2.924, 0.0, 12.163], [-8.772, -8.772, 12.163], [-4.873, -5.848, 12.163], [-3.898, -2.924, 10.356], [0.0, 0.0, 10.356], [-5.848, -8.772, 10.356], [-1.949, -5.848, 10.356], [-9.746, -2.924, 10.356], [-5.848, 0.0, 10.356], [-11.695, -8.772, 10.356], [-7.797, -5.848, 10.356], [-6.822, -2.924, 8.539], [-2.924, 0.0, 8.539], [-8.772, -8.772, 8.539], [-4.873, -5.848, 8.539], [-0.975, -2.924, 8.539], [-8.772, 0.0, 8.539], [-2.924, -8.772, 8.539], [-10.721, -5.848, 8.539], [-9.746, -2.924, 7.0], [-5.848, 0.0, 7.0], [-11.695, -8.772, 7.0], [-7.797, -5.848, 7.0], [-3.898, -2.924, 7.0], [0.0, 0.0, 7.0], [-5.848, -8.772, 7.0], [-1.949, -5.848, 7.0]]}, "structure_after_dft": {"cell_A": [[-11.695, 0.0, 0.0], [-3.898, -11.695, 0.0], [0.0, 0.0, 29.564]], "symbols": ["Bi", "Br", "Bi", "O", "O", "Br", "Bi", "Br", "Bi", "O", "O", "Br", "Bi", "Br", "Bi", "O", "O", "Br", "Bi", "Br", "Bi", "O", "O", "Br", "Bi", "Br", "Bi", "O", "O", "Br", "Bi", "Br", "Bi", "O", "O", "Br", "Bi", "Br", "Bi", "O", "O", "Br", "Bi", "Br", "Bi", "O", "O", "Br", "Bi", "Br", "Bi", "O", "O", "Br", "Pb", "Pb", "Pb", "Pb", "Pb", "Pb", "Pb", "Pb", "Pb", "Pb", "Pb", "Pb", "Pb", "Pb", "Pb", "Pb", "Pb", "Pb", "Pb", "Pb", "Pb", "Pb", "Pb", "Pb", "Pb", "Pb", "Pb", "Pb", "Pb", "Pb", "Pb", "Pb", "Pb", "Pb", "Pb", "Pb", "Pb", "Pb", "Pb", "Pb"], "positions_A": [[-20.404, -12.272, 20.975], [-18.456, -10.323, 22.559], [-18.459, -10.317, 18.484], [-20.404, -10.32, 19.715], [-18.456, -12.271, 19.719], [-20.382, -12.282, 16.872], [-20.405, -8.372, 20.975], [-18.457, -6.423, 22.56], [-18.456, -6.422, 18.476], [-20.406, -6.424, 19.716], [-18.456, -8.372, 19.718], [-20.408, -8.376, 16.818], [-16.505, -12.27, 20.976], [-14.554, -10.32, 22.559], [-14.551, -10.325, 18.486], [-16.505, -10.321, 19.719], [-14.553, -12.27, 19.72], [-16.532, -12.279, 16.878], [-16.504, -8.372, 20.975], [-14.554, -6.424, 22.56], [-14.556, -6.418, 18.484], [-16.507, -6.422, 19.717], [-14.554, -8.371, 19.72], [-16.476, -8.367, 16.875], [-16.508, -4.474, 20.977], [-14.558, -2.523, 22.56], [-14.556, -2.528, 18.484], [-16.51, -2.527, 19.719], [-14.556, -4.473, 19.724], [-16.523, -4.489, 16.842], [-12.604, -12.269, 20.976], [-10.657, -10.321, 22.559], [-10.656, -10.321, 18.472], [-12.604, -10.321, 19.715], [-10.656, -12.268, 19.713], [-12.602, -12.264, 16.819], [-12.605, -8.37, 20.974], [-10.655, -6.422, 22.56], [-10.653, -6.423, 18.48], [-12.601, -6.418, 19.719], [-10.656, -8.373, 19.713], [-12.629, -8.358, 16.882], [-12.603, -4.471, 20.977], [-10.654, -2.524, 22.56], [-10.654, -2.524, 18.477], [-12.605, -2.524, 19.717], [-10.654, -4.471, 19.716], [-12.587, -4.457, 16.845], [-8.707, -4.472, 20.975], [-6.76, -2.524, 22.56], [-6.761, -2.523, 18.479], [-8.704, -2.521, 19.717], [-6.761, -4.475, 19.714], [-8.709, -4.469, 16.865], [-9.78, -2.83, 13.709], [-5.888, 0.087, 13.671], [-11.667, -8.825, 13.662], [-7.76, -5.938, 13.698], [-3.868, -2.986, 13.713], [0.039, -0.048, 13.669], [-5.882, -8.724, 13.67], [-1.988, -5.762, 13.708], [-0.975, -2.924, 12.141], [-8.772, 0.0, 12.141], [-2.924, -8.772, 12.141], [-10.721, -5.848, 12.141], [-6.822, -2.924, 12.141], [-2.924, 0.0, 12.141], [-8.772, -8.772, 12.141], [-4.873, -5.848, 12.141], [-3.898, -2.924, 10.317], [0.0, 0.0, 10.317], [-5.848, -8.772, 10.317], [-1.949, -5.848, 10.317], [-9.746, -2.924, 10.317], [-5.848, 0.0, 10.317], [-11.695, -8.772, 10.317], [-7.797, -5.848, 10.317], [-6.822, -2.924, 8.519], [-2.924, 0.0, 8.519], [-8.772, -8.772, 8.519], [-4.873, -5.848, 8.519], [-0.975, -2.924, 8.519], [-8.772, 0.0, 8.519], [-2.924, -8.772, 8.519], [-10.721, -5.848, 8.519], [-9.746, -2.924, 7.0], [-5.848, 0.0, 7.0], [-11.695, -8.772, 7.0], [-7.797, -5.848, 7.0], [-3.898, -2.924, 7.0], [0.0, 0.0, 7.0], [-5.848, -8.772, 7.0], [-1.949, -5.848, 7.0]]}}, {"contact_thickness": "6 planes", "contact_strains": [0.0223, -0.0362], "area_A2": 136.78, "weight": 0.5, "values": {"electron_barrier_eV": -0.509, "hole_barrier_eV": 3.502, "work_function_of_slab_underside_eV": 3.785, "vacuum_level_change_on_adding_sheet_eV": 0.632, "rigid_work_of_separation_J_per_m2": 0.283, "spacing_between_outer_planes_A": 3.178}, "largest_force_eV_per_A": 0.022, "structure_from_learned_potential": {"cell_A": [[-11.695, 0.0, 0.0], [-3.898, -11.695, 0.0], [0.0, 0.0, 31.47]], "symbols": ["Bi", "Br", "Bi", "O", "O", "Br", "Bi", "Br", "Bi", "O", "O", "Br", "Bi", "Br", "Bi", "O", "O", "Br", "Bi", "Br", "Bi", "O", "O", "Br", "Bi", "Br", "Bi", "O", "O", "Br", "Bi", "Br", "Bi", "O", "O", "Br", "Bi", "Br", "Bi", "O", "O", "Br", "Bi", "Br", "Bi", "O", "O", "Br", "Bi", "Br", "Bi", "O", "O", "Br", "Pb", "Pb", "Pb", "Pb", "Pb", "Pb", "Pb", "Pb", "Pb", "Pb", "Pb", "Pb", "Pb", "Pb", "Pb", "Pb", "Pb", "Pb", "Pb", "Pb", "Pb", "Pb", "Pb", "Pb", "Pb", "Pb", "Pb", "Pb", "Pb", "Pb", "Pb", "Pb", "Pb", "Pb", "Pb", "Pb", "Pb", "Pb", "Pb", "Pb", "Pb", "Pb", "Pb", "Pb", "Pb", "Pb", "Pb", "Pb"], "positions_A": [[-20.392, -12.279, 22.875], [-18.446, -10.331, 24.469], [-18.452, -10.321, 20.382], [-20.395, -10.328, 21.602], [-18.446, -12.278, 21.603], [-20.382, -12.287, 18.716], [-20.397, -8.38, 22.878], [-18.445, -6.431, 24.47], [-18.45, -6.43, 20.381], [-20.394, -6.431, 21.603], [-18.446, -8.378, 21.602], [-20.396, -8.381, 18.657], [-16.501, -12.277, 22.875], [-14.545, -10.329, 24.469], [-14.544, -10.338, 20.383], [-16.496, -10.329, 21.602], [-14.546, -12.28, 21.603], [-16.515, -12.288, 18.709], [-16.492, -8.379, 22.875], [-14.546, -6.432, 24.469], [-14.548, -6.422, 20.385], [-16.497, -6.429, 21.603], [-14.546, -8.379, 21.604], [-16.476, -8.375, 18.709], [-16.501, -4.481, 22.878], [-14.546, -2.532, 24.469], [-14.549, -2.539, 20.384], [-16.497, -2.534, 21.604], [-14.547, -4.481, 21.606], [-16.504, -4.482, 18.672], [-12.595, -12.276, 22.878], [-10.648, -10.33, 24.47], [-10.649, -10.329, 20.376], [-12.596, -10.33, 21.602], [-10.648, -12.276, 21.601], [-12.595, -12.277, 18.657], [-12.6, -8.378, 22.875], [-10.647, -6.431, 24.47], [-10.646, -6.433, 20.382], [-12.596, -6.427, 21.604], [-10.647, -8.381, 21.601], [-12.613, -8.369, 18.727], [-12.593, -4.479, 22.878], [-10.647, -2.533, 24.47], [-10.646, -2.531, 20.382], [-12.596, -2.533, 21.603], [-10.646, -4.48, 21.602], [-12.591, -4.476, 18.674], [-8.699, -4.48, 22.878], [-6.75, -2.533, 24.47], [-6.754, -2.53, 20.381], [-8.698, -2.531, 21.604], [-6.751, -4.482, 21.602], [-8.701, -4.478, 18.701], [-9.745, -2.91, 15.642], [-5.842, 0.001, 15.607], [-11.688, -8.794, 15.594], [-7.787, -5.88, 15.63], [-3.892, -2.968, 15.654], [0.002, -0.004, 15.612], [-5.837, -8.79, 15.617], [-1.938, -5.831, 15.654], [-0.975, -2.924, 14.097], [-8.772, 0.0, 14.097], [-2.924, -8.772, 14.097], [-10.721, -5.848, 14.097], [-6.822, -2.924, 14.097], [-2.924, 0.0, 14.097], [-8.772, -8.772, 14.097], [-4.873, -5.848, 14.097], [-3.898, -2.924, 12.127], [0.0, 0.0, 12.127], [-5.848, -8.772, 12.127], [-1.949, -5.848, 12.127], [-9.746, -2.924, 12.127], [-5.848, 0.0, 12.127], [-11.695, -8.772, 12.127], [-7.797, -5.848, 12.127], [-6.822, -2.924, 10.484], [-2.924, 0.0, 10.484], [-8.772, -8.772, 10.484], [-4.873, -5.848, 10.484], [-0.975, -2.924, 10.484], [-8.772, 0.0, 10.484], [-2.924, -8.772, 10.484], [-10.721, -5.848, 10.484], [-9.746, -2.924, 8.495], [-5.848, 0.0, 8.495], [-11.695, -8.772, 8.495], [-7.797, -5.848, 8.495], [-3.898, -2.924, 8.495], [0.0, 0.0, 8.495], [-5.848, -8.772, 8.495], [-1.949, -5.848, 8.495], [-0.975, -2.924, 7.0], [-8.772, 0.0, 7.0], [-2.924, -8.772, 7.0], [-10.721, -5.848, 7.0], [-6.822, -2.924, 7.0], [-2.924, 0.0, 7.0], [-8.772, -8.772, 7.0], [-4.873, -5.848, 7.0]]}, "structure_after_dft": {"cell_A": [[-11.695, 0.0, 0.0], [-3.898, -11.695, 0.0], [0.0, 0.0, 31.47]], "symbols": ["Bi", "Br", "Bi", "O", "O", "Br", "Bi", "Br", "Bi", "O", "O", "Br", "Bi", "Br", "Bi", "O", "O", "Br", "Bi", "Br", "Bi", "O", "O", "Br", "Bi", "Br", "Bi", "O", "O", "Br", "Bi", "Br", "Bi", "O", "O", "Br", "Bi", "Br", "Bi", "O", "O", "Br", "Bi", "Br", "Bi", "O", "O", "Br", "Bi", "Br", "Bi", "O", "O", "Br", "Pb", "Pb", "Pb", "Pb", "Pb", "Pb", "Pb", "Pb", "Pb", "Pb", "Pb", "Pb", "Pb", "Pb", "Pb", "Pb", "Pb", "Pb", "Pb", "Pb", "Pb", "Pb", "Pb", "Pb", "Pb", "Pb", "Pb", "Pb", "Pb", "Pb", "Pb", "Pb", "Pb", "Pb", "Pb", "Pb", "Pb", "Pb", "Pb", "Pb", "Pb", "Pb", "Pb", "Pb", "Pb", "Pb", "Pb", "Pb"], "positions_A": [[-20.396, -12.281, 22.841], [-18.447, -10.332, 24.424], [-18.451, -10.327, 20.352], [-20.395, -10.329, 21.582], [-18.447, -12.28, 21.586], [-20.373, -12.289, 18.744], [-20.396, -8.38, 22.842], [-18.449, -6.431, 24.425], [-18.447, -6.43, 20.342], [-20.398, -6.433, 21.584], [-18.448, -8.381, 21.584], [-20.401, -8.385, 18.68], [-16.496, -12.28, 22.842], [-14.547, -10.328, 24.424], [-14.543, -10.333, 20.353], [-16.497, -10.33, 21.586], [-14.545, -12.278, 21.586], [-16.522, -12.292, 18.743], [-16.497, -8.38, 22.841], [-14.546, -6.433, 24.425], [-14.549, -6.428, 20.349], [-16.499, -6.431, 21.583], [-14.546, -8.38, 21.586], [-16.469, -8.373, 18.74], [-16.498, -4.483, 22.843], [-14.549, -2.531, 24.425], [-14.546, -2.535, 20.349], [-16.502, -2.536, 21.586], [-14.548, -4.482, 21.59], [-16.515, -4.501, 18.703], [-12.597, -12.278, 22.842], [-10.648, -10.329, 24.424], [-10.648, -10.33, 20.34], [-12.597, -10.33, 21.582], [-10.649, -12.277, 21.58], [-12.592, -12.271, 18.682], [-12.596, -8.378, 22.841], [-10.647, -6.43, 24.425], [-10.645, -6.431, 20.349], [-12.593, -6.428, 21.586], [-10.647, -8.382, 21.58], [-12.619, -8.371, 18.751], [-12.597, -4.481, 22.843], [-10.646, -2.533, 24.425], [-10.647, -2.534, 20.342], [-12.597, -2.534, 21.584], [-10.647, -4.48, 21.583], [-12.578, -4.465, 18.706], [-8.699, -4.481, 22.841], [-6.751, -2.533, 24.425], [-6.753, -2.532, 20.348], [-8.695, -2.53, 21.584], [-6.752, -4.484, 21.581], [-8.701, -4.478, 18.74], [-9.763, -2.891, 15.563], [-5.864, 0.017, 15.529], [-11.665, -8.816, 15.514], [-7.774, -5.897, 15.551], [-3.873, -2.968, 15.564], [0.025, -0.015, 15.524], [-5.868, -8.766, 15.528], [-1.96, -5.841, 15.566], [-0.975, -2.924, 14.05], [-8.772, 0.0, 14.05], [-2.924, -8.772, 14.05], [-10.721, -5.848, 14.05], [-6.822, -2.924, 14.05], [-2.924, 0.0, 14.05], [-8.772, -8.772, 14.05], [-4.873, -5.848, 14.05], [-3.898, -2.924, 12.113], [0.0, 0.0, 12.113], [-5.848, -8.772, 12.113], [-1.949, -5.848, 12.113], [-9.746, -2.924, 12.113], [-5.848, 0.0, 12.113], [-11.695, -8.772, 12.113], [-7.797, -5.848, 12.113], [-6.822, -2.924, 10.523], [-2.924, 0.0, 10.523], [-8.772, -8.772, 10.523], [-4.873, -5.848, 10.523], [-0.975, -2.924, 10.523], [-8.772, 0.0, 10.523], [-2.924, -8.772, 10.523], [-10.721, -5.848, 10.523], [-9.746, -2.924, 8.598], [-5.848, 0.0, 8.598], [-11.695, -8.772, 8.598], [-7.797, -5.848, 8.598], [-3.898, -2.924, 8.598], [0.0, 0.0, 8.598], [-5.848, -8.772, 8.598], [-1.949, -5.848, 8.598], [-0.975, -2.924, 7.127], [-8.772, 0.0, 7.127], [-2.924, -8.772, 7.127], [-10.721, -5.848, 7.127], [-6.822, -2.924, 7.127], [-2.924, 0.0, 7.127], [-8.772, -8.772, 7.127], [-4.873, -5.848, 7.127]]}}], "notes_on_the_results": {"notes": ["in the slab's own method the sheet's conduction edge lies at −0.36 eV from the Fermi level, so with 0.1 eV of smearing electrons enter that band and hold the Fermi level there; the electron barrier uses HSE06's edge with its spin–orbit shift, which lies at −0.18 eV from that one", "a negative electron barrier means that there is none, and its size is overstated, by up to 0.18 eV, since in the slab's own method, which has no spin–orbit coupling, that band begins to fill so much later"]}, "run_times": ["starting structure from the learned potential PET-MAD, 2 runs (94 to 102 atoms): 27 to 34 s each on 16 vCPUs (AMD EPYC).", "r²SCAN+rVV10 relaxation in our DFT code (94 atoms): 1,166 s on 16 vCPUs (AMD EPYC).", "r²SCAN+rVV10 single point in our DFT code, 2 runs (94 to 102 atoms): 117 to 196 s each on 60 vCPUs (AMD EPYC).", "r²SCAN+rVV10 single points on the whole and its two parts in our DFT code (94 atoms): 630 s on 16 vCPUs (Intel Xeon).", "r²SCAN+rVV10 relaxation in our DFT code (102 atoms): 543 s on 60 vCPUs (AMD EPYC).", "r²SCAN+rVV10 single points on the whole and its two parts in our DFT code (102 atoms): 210 s on 60 vCPUs (AMD EPYC).", "HSE06 run on the free sheet of BiOBr for its spin–orbit shifts, without the coupling, started from r²SCAN, in our DFT code (6 atoms): 557 s on 16 vCPUs (Intel Xeon).", "HSE06 run on the free sheet of BiOBr for its spin–orbit shifts, with the coupling, started from r²SCAN, in our DFT code (6 atoms): 3,389 s on 16 vCPUs (Intel Xeon)."]}